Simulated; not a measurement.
{"formula": "BaCO3", "space_group": "Pnma", "property": "relaxed structure and ground state", "method": {"name": "LAK", "program": "VASP 6.6.1", "in_general": "The crystal is relaxed with density functional theory in VASP, a plane-wave PAW code, using LAK, a meta-GGA functional, with spin. DFT starts from a learned potential's guess (PET-MAD or PET-OMat) where that lies near the starting structure, and from the starting structure too where the guess goes far. A few collinear magnetic orders are tried wherever a moment survives, and the relaxation keeps the starting symmetry unless such an order lowers it. All this is at 0 K, for perfectly ordered crystals, without zero-point energy, spin–orbit coupling, a Hubbard U or long-range dispersion forces. VASP gives the energies, forces and stresses, and our own optimiser moves the atoms and the cell, with the stress corrected for the finite cutoff."}, "structure": {"cell": {"a": 6.45, "b": 5.358, "c": 8.977}, "sites": [["Ba", "4c", 0.2445, 0.25, 0.083], ["C", "4c", 0.0805, 0.25, 0.742], ["O", "4c", 0.0892, 0.25, 0.5983], ["O", "8d", 0.0797, 0.0411, 0.8141]], "relaxed_in": "LAK", "starting_structure": "a measured one from the Crystallography Open Database", "before_relaxation": {"space_group": "Pnma", "cell": {"a": 6.434, "b": 5.315, "c": 8.904}, "sites": [["Ba", "4c", 0.2456, 0.25, 0.0836], ["C", "4c", 0.0783, 0.25, 0.7444], ["O", "4c", 0.0894, 0.25, 0.5989], ["O", "8d", 0.082, 0.0399, 0.8168]]}}, "values": {"volume_Å3_per_atom": 15.51, "density_g_per_cm3": 4.22, "formation_energy_eV_per_atom": -2.47, "band_gap_eV": 4.87, "least_direct_gap_eV": 4.87, "magnetic_order": "none"}, "measured": ["Measured at an unlisted temperature: a = 6.434 Å, b = 5.315 Å and c = 8.904 Å (Antao and Hassan, The Canadian Mineralogist, 2009; COD 9013804). The relaxed volume is 1.9% larger. In the measured cell, the relaxed fractional coordinates put every atom within 0.03 Å of its measured place."], "notes_on_the_results": {"notes": ["Relaxed BaCO₃: space group Pnma, 20 atoms in the primitive cell, 15.51 Å³ per atom, 4.22 g/cm³", "Neighbours: Ba has 9 O at 2.76 to 2.89 Å. C has 3 O at 1.29 Å. O1 has 1 C at 1.29 Å and 3 Ba (1 at 2.76 and 2 at 2.89 Å). O2 has 1 C at 1.29 Å and 3 Ba (1 at 2.77, 1 at 2.83 and 1 at 2.87 Å).", "Formation energy: −2.470 eV per atom, from bcc Ba (space group Im-3m), graphite (space group P6_3/mmc) and O₂ molecules.", "Magnetism: no moments survive from a start with parallel spins.", "Band gap (LAK): 4.87 eV, direct, at Γ."]}, "run_times": {"this_calculation": ["VASP, LAK single point, 2 runs (20 atoms): 5.9 min (18 k-points, spin-polarised, light settings) and 6.9 min (72 k-points) on 4 vCPUs (AMD EPYC).", "The learned potential PET-OMat, finite-difference Hessian to precondition DFT's relaxation (20 atoms): 12 s on 4 vCPUs (AMD EPYC).", "VASP, LAK relaxation (20 atoms, 18 k-points, 4 steps): 4.1 min on 16 vCPUs (AMD EPYC).", "VASP, LAK single point with band energies (20 atoms, 36 k-points, bands at 76 k-points): 6.5 min on 16 vCPUs (Intel Xeon).", "Together these used 3.7 vCPU-hours."]}}